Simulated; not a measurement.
{"formula": "C5H5ClN2", "space_group": "P2_1/c", "property": "electric field gradients and quadrupole couplings", "method": {"name": "r²SCAN+rVV10", "program": "dft", "known_error": "In our tests on 74 crystals, 83 quadrupole couplings of various elements lay typically 10% from the measured ones, and within 25% four times in five, though small ones can be far off."}, "notes": ["The gradients are for atoms at rest. Vzz is the tensor's principal value of largest size. A coupling is the size of eQVzz/h, for the isotope's tabulated quadrupole moment Q (Stone, IAEA, INDC(NDS)-0833, 2021). A site's number counts its element's sites in the structure's order.", "Our tests had no ²H, and no ¹⁴N in a molecule. Where water or a CH₃, NH₃ or NH₄ group turns, a measured coupling is an average, and can be far smaller.", "The remaining notes are on the crystal's structure and ground state.", "In a crystal of molecules, the gap in r²SCAN+rVV10 was typically 35 to 45% narrower than by G₀W₀ in our tests."], "values": {"sites": {"C1": {"Vzz_1e21_V_per_m2": 3.16, "asymmetry": 0.73}, "C2": {"Vzz_1e21_V_per_m2": 2.19, "asymmetry": 0.43}, "C3": {"Vzz_1e21_V_per_m2": 1.88, "asymmetry": 0.23}, "C4": {"Vzz_1e21_V_per_m2": 3.63, "asymmetry": 0.51}, "C5": {"Vzz_1e21_V_per_m2": 3.3, "asymmetry": 0.17}, "H1": {"Vzz_1e21_V_per_m2": 2.93, "asymmetry": 0.21, "isotope": "2H", "quadrupole_coupling_size_MHz": 0.203, "highest_NQR_line_MHz": 0.163}, "H2": {"Vzz_1e21_V_per_m2": 2.72, "asymmetry": 0.08, "isotope": "2H", "quadrupole_coupling_size_MHz": 0.188, "highest_NQR_line_MHz": 0.144}, "H3": {"Vzz_1e21_V_per_m2": 3.73, "asymmetry": 0.17, "isotope": "2H", "quadrupole_coupling_size_MHz": 0.258, "highest_NQR_line_MHz": 0.205}, "H4": {"Vzz_1e21_V_per_m2": 2.95, "asymmetry": 0.08, "isotope": "2H", "quadrupole_coupling_size_MHz": 0.204, "highest_NQR_line_MHz": 0.157}, "H5": {"Vzz_1e21_V_per_m2": 2.85, "asymmetry": 0.05, "isotope": "2H", "quadrupole_coupling_size_MHz": 0.197, "highest_NQR_line_MHz": 0.15}, "N1": {"Vzz_1e21_V_per_m2": -7.78, "asymmetry": 0.18, "isotope": "14N", "quadrupole_coupling_size_MHz": 3.85, "highest_NQR_line_MHz": 3.06}, "N2": {"Vzz_1e21_V_per_m2": -7.97, "asymmetry": 0.33, "isotope": "14N", "quadrupole_coupling_size_MHz": 3.94, "highest_NQR_line_MHz": 3.28}, "Cl": {"Vzz_1e21_V_per_m2": 34.3, "asymmetry": 0.1, "Vzz_axis": "towards a neighbouring C", "isotope": "35Cl", "quadrupole_coupling_size_MHz": 67.8, "highest_NQR_line_MHz": 33.9}}}, "structure": {"cell": {"a": 11.05, "b": 5.149, "c": 9.64, "beta": 89.87}, "sites": [["C", "4e", 0.1497, 0.2624, 0.2693], ["C", "4e", 0.1796, 0.5788, 0.9223], ["C", "4e", 0.2694, 0.2652, 0.2266], ["C", "4e", 0.3038, 0.5808, 0.886], ["C", "4e", 0.3485, 0.0895, 0.2888], ["H", "4e", 0.0466, 0.7098, 0.0523], ["H", "4e", 0.0846, 0.1012, 0.7266], ["H", "4e", 0.1854, 0.6257, 0.5637], ["H", "4e", 0.3015, 0.0971, 0.6502], ["H", "4e", 0.4439, 0.0867, 0.2628], ["N", "4e", 0.1056, 0.0971, 0.3637], ["N", "4e", 0.1314, 0.7469, 0.0141], ["Cl", "4e", 0.4001, 0.7066, 0.4711]], "relaxed_in": "r²SCAN+rVV10", "starting_structure": "a measured one from the Crystallography Open Database"}, "ground_state": {"method": "r²SCAN+rVV10", "program": "dft", "energy_above_hull_meV_per_atom": 277, "magnetic_order": "none"}, "notes_on_the_results": {"notes": ["Among the atoms of Cl, Vzz lies along 2 different directions.", "By Löwdin's projections, Cl's p orbital along the axis of Vzz holds 1.28 electrons, and the two across it 1.93 each on average. These counts move charge from anions to cations, so they compare only between sites with like neighbours, and to about 0.03 electron. In our tests such counts followed large changes of a gradient, but not always those of about 10%.", "The remaining notes are on the crystal's structure and ground state.", "Its volume ends 8% smaller than in the measured structure from which it began. The calculation leaves out thermal and zero-point expansion."]}, "run_times": {"this_property": ["r²SCAN+rVV10 single point with electric field gradients (52 atoms, 72 k-points): 12 s on 16 vCPUs (AMD EPYC).", "r²SCAN+rVV10 single point (52 atoms, 72 k-points): 21 s on 16 vCPUs (AMD EPYC).", "Together these used 8.8 vCPU-minutes."]}}